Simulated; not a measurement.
{"formula": "LaMnSbO", "space_group": "P4/nmm", "property": "dielectric response", "method": {"name": "r²SCAN finite displacements for the vibrations and the Born charges, by forces and Berry phases, and HSE06 perturbation theory for the electronic permittivity, at 0 K, in its magnetic order", "program": "dft", "known_error": "In our tests of this method on magnetic insulators in which HSE06 gave a value, most of them with a U, the electronic permittivity was typically 5% from the measured one (12 crystals, whose mean errors reached 10%), and the static one typically 7% (15, many measured at room temperature, whose mean errors reached 21%)."}, "notes": ["Perturbation theory here doesn't take r²SCAN with spin, so the electronic permittivity is HSE06's, on the same structure.", "The indices and the reflectance, at normal incidence, hold well below the gap and above the vibrations, and the polarisability is by Clausius and Mossotti's relation. A single permittivity is a mean over directions, and the single index and the reflectance follow from the mean electronic permittivity. The principal indices are listed lowest first, and the birefringence is their spread.", "Tensors have x along a and y in the plane of a and b, and a Born tensor is that of the atom at its site's listed position, with a row for each direction of the field.", "The listed frequencies are harmonic, at Γ and transverse, with each degenerate set given once. Stability away from Γ wasn't calculated.", "The values leave out spin–orbit coupling.", "The remaining notes are on the crystal's structure and ground state.", "r²SCAN can choose the wrong magnetic order, or give one to a crystal that really has none."], "caution": "Some of these results are doubtful; see the notes after them.", "values": {"static_permittivity": 20.2, "electronic_permittivity": 8.58, "ionic_permittivity": 11.7, "refractive_index": 2.93, "principal_refractive_indices": [2.693, 3.04, 3.04], "birefringence": 0.347, "reflectance_below_the_gap": 0.241, "electronic_polarisability_Å3_per_formula_unit": 14.8, "static_permittivity_tensor": [[21.1, 0, 0], [0, 21.1, 0], [0, 0, 18.5]], "electronic_permittivity_tensor": [[9.24, 0, 0], [0, 9.24, 0], [0, 0, 7.25]], "born_charges_e": [{"site": "La", "mean": 4.9, "tensor": [[4.64, 0, 0], [0, 4.64, 0], [0, 0, 5.42]]}, {"site": "Mn", "mean": 0.87, "tensor": [[1.12, 0, 0], [0, 1.12, 0], [0, 0, 0.37]]}, {"site": "Sb", "mean": -2.21, "tensor": [[-2.48, 0, 0], [0, -2.48, 0], [0, 0, -1.68]]}, {"site": "O", "mean": -3.55, "tensor": [[-3.28, 0, 0], [0, -3.28, 0], [0, 0, -4.11]]}], "infrared_active_frequencies_cm-1": [61, 77, 184, 225, 274, 394], "permittivity_that_each_adds": [3.05, 2.09, 0.85, 0.23, 4.01, 1.42], "other_optical_frequencies_cm-1": [83, 121, 138, 166, 174, 197, 295, 381], "highest_polar_longitudinal_frequency_cm-1": 501}, "structure": {"origin_choice": 2, "cell": {"a": 4.246, "c": 9.614}, "sites": [["La", "2c", 0.25, 0.25, 0.3812], ["Mn", "2a", 0.75, 0.25, 0], ["Sb", "2c", 0.25, 0.25, 0.8221], ["O", "2b", 0.75, 0.25, 0.5]], "relaxed_in": "r²SCAN", "starting_structure": "a calculated one from the Materials Project"}, "ground_state": {"method": "r²SCAN", "program": "dft", "energy_above_hull_meV_per_atom": 0, "magnetic_order": "antiferromagnetic"}, "notes_on_the_results": {"notes": ["Of the 11.7 that the ions add to the mean permittivity, 4.01 comes from the vibration at 274 cm⁻¹ (kinetic energy 91% O), 3.05 from that at 61 cm⁻¹ (49% La, 28% Sb and 19% Mn) and 2.09 from that at 77 cm⁻¹ (52% La, 33% Sb and 13% Mn). The polar vibrations' mean frequency, weighted by what each adds and taken over inverse squares, is 96 cm⁻¹.", "The lowest optical vibration's kinetic energy is 49% La, 28% Sb and 19% Mn, and the highest one's 92% O.", "Where the gap without exact exchange is narrow or closed, as it is here, HSE06's electronic permittivity can be far off.", "Whether it has a gap depends on its magnetic state, since it is a metal in at least one other that was tried.", "The structure's symmetry forbids piezoelectricity.", "For comparison, the crystal was relaxed again and calculated wholly in PBEsol, with a U of 3.9 eV on Mn. Its volume there is 0.9% smaller. That gives a mean electronic permittivity of 10.28 and a static one of 22.5, with the lowest vibration at 63 cm⁻¹. That relaxation, and any run in PBEsol with phonons or Berry phases, count in this record's times, but not in its values.", "The remaining notes are on the crystal's structure and ground state.", "Without a U, the gap in r²SCAN of a compound with moments on an open d shell can be several times too narrow."]}, "run_times": {"this_property": ["r²SCAN finite-difference Γ-point phonons with their ground state (8 atoms, 128 k-points, spin-polarised): 2.1 min on 16 vCPUs (AMD EPYC).", "r²SCAN single point with Berry-phase polarisation, 7 runs (8 atoms, 324 k-points, spin-polarised): 1.7 to 2.6 min each on 4 vCPUs (AMD EPYC), summing to 16 min.", "r²SCAN single point with Berry-phase polarisation, 4 runs (8 atoms, 324 k-points, spin-polarised): 60 to 83 s each on 16 vCPUs (AMD EPYC), summing to 4.7 min.", "HSE06 single point (8 atoms, 75 k-points, spin-polarised): 44 s on 16 vCPUs (AMD EPYC).", "HSE06 DFPT permittivity and Born charges with their ground state (8 atoms, 75 k-points, 864-point k-mesh for the field's response in a reduced basis, 2,048-point k-mesh for the sum of the electric susceptibility, 18-point k-mesh for the exact exchange in that response, spin-polarised): 19 min on 32 vCPUs (AMD EPYC).", "PBEsol+U single point, 3 runs (8 atoms, spin-polarised): from 14 s (64 k-points) to 24 s (256 k-points) on 4 vCPUs (AMD EPYC), summing to 57 s.", "PBEsol+U relaxation (8 atoms, 100 k-points, spin-polarised, 6 steps): 25 s on 4 vCPUs (AMD EPYC).", "PBEsol+U single point with band energies, 2 runs (8 atoms, 216 k-points, spin-polarised): 17 s (bands at 13 k-points) and 30 s (bands at 91 k-points) on 4 vCPUs (AMD EPYC).", "PBEsol+U DFPT Γ-point phonons, permittivity and Born charges with their ground state (8 atoms, 128 k-points, 128-point k-mesh for the field's response in a reduced basis, 1,176-point k-mesh for the sum of the electric susceptibility, spin-polarised): 5.8 min on 16 vCPUs (AMD EPYC).", "Together these used 15 vCPU-hours."]}}